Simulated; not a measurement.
{"material": "amorphous Hf₅₂Zr₂₄Ta₁₅Al₉ oxide", "nominal_atomic_percent": {"Al": 2.97, "Hf": 17.16, "O": 67.0, "Ta": 4.95, "Zr": 7.92}, "how_its_cells_were_made": "The learned potential PET-MAD-S 1.6 cooled 6 melts of about 100 atoms (starting temperature 4400 to 4500 K) at 96 to 99 K/ps, with its pressure corrected to DFT's, to 45% of their starting temperature, and then to 300 K in a few ps. VASP, in r²SCAN+rVV10 without spin, then relaxed each glass's atoms and volume at 0 K. Springs kept the hot anions from pairing. So fast a quench leaves more disorder than a real glass has, and the composition may really crystallise or unmix.", "cell": "Number 1 of 6. One cell's values scatter about the glass's.", "atoms_in_the_cell": {"Al": 3, "Hf": 17, "O": 67, "Ta": 5, "Zr": 8}, "structure": {"method": "A learned potential's quench, last relaxed in r²SCAN+rVV10 by our DFT code.", "cubic_cell_side_angstrom": 10.676, "positions_angstrom": {"Al": [[9.0, 8.74, 6.82], [9.65, 4.91, 2.3], [6.29, 8.73, 6.83]], "Hf": [[10.14, 9.1, 0.77], [5.13, 7.47, 9.43], [4.08, 0.07, 7.3], [7.45, 0.01, 2.27], [9.16, 2.94, 5.09], [2.49, 5.64, 8.57], [1.67, 8.92, 8.77], [2.1, 6.88, 1.07], [7.44, 5.54, 7.14], [2.79, 3.18, 5.74], [2.25, 0.92, 10.57], [3.09, 7.76, 6.0], [4.81, 3.5, 8.92], [0.64, 5.62, 5.1], [7.68, 7.15, 4.03], [4.41, 5.24, 3.8], [7.96, 2.6, 0.01]], "O": [[9.79, 4.56, 4.05], [0.51, 4.79, 8.71], [4.24, 6.38, 5.4], [7.49, 1.23, 9.04], [8.31, 5.54, 9.2], [6.62, 1.13, 0.76], [6.85, 8.78, 2.76], [5.32, 9.41, 8.47], [5.98, 0.76, 6.06], [0.61, 5.47, 1.72], [3.69, 2.45, 10.22], [1.69, 10.17, 4.38], [9.26, 2.98, 9.3], [3.71, 0.58, 1.21], [6.11, 7.05, 7.51], [3.92, 8.97, 2.99], [0.74, 3.59, 6.08], [5.54, 3.55, 2.84], [0.85, 10.0, 10.35], [2.32, 4.7, 4.37], [1.28, 7.13, 9.7], [6.05, 3.46, 10.59], [9.18, 4.27, 6.79], [8.59, 6.42, 2.28], [8.37, 1.55, 3.51], [0.87, 8.24, 1.97], [9.84, 7.12, 4.49], [8.54, 4.27, 1.03], [1.07, 2.55, 10.5], [5.78, 6.54, 0.6], [4.63, 9.15, 6.06], [3.59, 1.76, 4.22], [0.03, 1.58, 4.54], [2.04, 9.51, 6.87], [5.6, 0.73, 2.99], [3.53, 6.37, 2.32], [1.71, 7.36, 4.54], [7.22, 2.9, 5.52], [2.97, 10.55, 9.03], [9.57, 7.36, 10.67], [1.32, 0.66, 1.97], [10.12, 9.61, 5.71], [6.61, 3.66, 7.84], [3.57, 7.91, 0.18], [8.3, 9.77, 0.55], [4.67, 3.76, 5.33], [5.1, 1.66, 8.08], [7.27, 5.63, 5.2], [3.04, 3.25, 2.0], [7.71, 9.62, 7.71], [9.18, 1.36, 1.1], [9.67, 9.95, 2.7], [4.51, 5.52, 9.07], [2.7, 1.27, 6.43], [5.84, 6.61, 3.23], [0.65, 1.49, 7.93], [9.05, 1.72, 6.79], [10.41, 8.65, 8.19], [3.28, 7.58, 8.13], [0.05, 3.15, 2.24], [1.48, 6.33, 6.85], [7.55, 8.5, 5.53], [3.09, 3.88, 7.67], [2.43, 5.09, 10.63], [8.98, 6.94, 7.11], [7.16, 7.88, 9.72], [5.64, 9.26, 0.56]], "Ta": [[10.43, 3.17, 7.93], [10.32, 1.32, 2.62], [7.06, 1.82, 7.25], [5.12, 7.97, 1.91], [1.57, 3.81, 1.09]], "Zr": [[0.76, 0.42, 6.17], [5.67, 2.2, 4.39], [3.18, 0.13, 3.13], [6.95, 9.94, 9.73], [10.04, 6.6, 8.79], [0.28, 8.7, 3.98], [4.92, 2.31, 1.27], [7.77, 6.28, 0.35]]}}, "density": {"method": "The volume that VASP's r²SCAN+rVV10 gave after the learned potential's quench.", "known_error": "It was 4% from the measured density (root mean square) in 45 oxide glasses and dense films.", "g_per_cm3": 7.95}, "thermal_conductivity": {"method": "Calculated by the harmonic theory of Allen and Feldman, in r²SCAN+rVV10 without spin, by our plane-wave PAW DFT code. That relaxed the cell's atoms again at its volume, to 0.003 eV/Å, and found its force constants by perturbation theory, at 500 eV and Γ. They were interpolated to 4×4×4 wavevectors, with the long-ranged forces of the Born charges. A mode's diffusivity sums its couplings to the others by the heat flux, and we gave that sum's delta function a Gaussian's standard deviation of 1.2 meV, which is four spacings of the lower half of the modes. The modes have Bose–Einstein statistics, and the structure is frozen at every temperature. Anharmonicity, the long free paths of sound waves, any electrons' heat and a film's interfaces are left out.", "known_error": "It usually reads low, and it failed its check on films. For about 55 bulk oxide glasses at room temperature, it gave a median 0.8 of the measured value, and 0.65 to 1.1 for eight in ten. About a quarter of those were measured as diffusivities, which we multiplied by our own heat capacities. For 19 oxide and nitride films the median was 0.8 too, but that range was 0.5 to 1.6, and it predicted the changes between one laboratory's films no better than assuming none. In–Zn and In–Ga–Zn oxides read 0.45 to 0.75, and no oxide of Hf or Zr could be checked. Other temperatures are nearly unchecked, and the cold values can be much lower still, as Si₃N₄'s was at 100 K.", "at_300_k_w_per_m_k": 0.853, "along_x_y_and_z_at_300_k_w_per_m_k": [0.859, 0.842, 0.859], "by_temperature_w_per_m_k": {"100 K": 0.403, "150 K": 0.569, "200 K": 0.695, "250 K": 0.787, "300 K": 0.853, "400 K": 0.937, "500 K": 0.984, "600 K": 1.01}}, "dielectric_response": {"method": "Perturbation theory in r²SCAN+rVV10 by our DFT code, on a shifted 2×2×2 mesh, with the ions' part from the harmonic modes at Γ. One soft mode can dominate that part in a cell.", "known_error": "These weren't themselves checked against measurements. In 356 oxide cells both constants were a median 2% above those of a method in VASP, whose static constant erred by about 25% against measured oxides. That one was 1.6 to 1.8 times too high for five of nine films with much La or Zr, and only 0.4 to 0.6 of the four highest measured constants, those of Nb₂O₅, SrTa₂O₆, LaLuO₃ and a bismuth borate.", "electronic_dielectric_constant": 4.42, "static_dielectric_constant": 21.1, "mean_born_charges_e": {"Al": 3.16, "Hf": 5.1, "O": -2.48, "Ta": 5.81, "Zr": 5.13}}, "run_times": ["r²SCAN+rVV10 relaxation, perturbation theory with a field and Allen–Feldman sums in our DFT code (100 atoms): 786 s on 16 vCPUs (AMD EPYC)."]}